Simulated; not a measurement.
{"formula": "C14H8Mn2N12W", "space_group": "P-1", "property": "magnetic ordering temperature, exchange couplings and magnons", "method": {"name": "r²SCAN+rVV10 fit to collinear orders' energies, with a classical Monte Carlo", "program": "The DFT code and UppASD 6.0.2", "known_error": "On insulators in our tests, it came within a quarter of the measured ordering temperature for 8 of 17, and was mostly too high."}, "notes": ["These values belong to the calculated collinear order, which may well not be the real one, and another order would have others.", "The couplings are from the energies of collinear orders, with the relaxed crystal held. 25 runs were made, in cells of up to 148 atoms. The k-meshes have 6 to 12 points.", "The Curie–Weiss temperature is much rougher than an ordering temperature, and can have the wrong sign where couplings compete.", "With the same couplings, quantum spins S would have mean-field and Curie–Weiss temperatures (S + 1)/S times as large as these classical ones.", "For Cr, Mn, Fe and Ni, r²SCAN's couplings are about 1.2 to 2.2 times too strong (judging by Alaei et al., arXiv:2504.15764). Classical spins order too low, which partly hides that in the temperature.", "An element's sites are numbered as they come in the structure.", "The values leave out spin–orbit coupling.", "The remaining notes are on the crystal's structure and ground state.", "Without a U, the gap in r²SCAN+rVV10 of a compound with moments on an open d shell can be several times too narrow.", "r²SCAN+rVV10 can choose the wrong magnetic order, or give one to a crystal that really has none."], "caution": "Some of these results are doubtful; see the notes after them.", "values": {"neel_temperature_K": null}, "structure": {"cell": {"a": 9.721, "b": 9.786, "c": 10.752, "alpha": 95.15, "beta": 104.42, "gamma": 102.39}, "sites": [["Mn", "2i", 0.1142, 0.2339, 0.4719], ["Mn", "2i", 0.347, 0.7161, 0.1969], ["W", "2i", 0.4263, 0.7346, 0.7127], ["C", "2i", 0.0128, 0.6204, 0.1958], ["C", "2i", 0.0317, 0.6819, 0.0111], ["C", "2i", 0.0587, 0.9697, 0.2492], ["C", "2i", 0.0708, 0.9334, 0.3707], ["C", "2i", 0.1265, 0.3987, 0.8813], ["C", "2i", 0.1604, 0.1207, 0.7312], ["C", "2i", 0.2102, 0.7725, 0.6766], ["C", "2i", 0.2738, 0.5369, 0.6325], ["C", "2i", 0.3723, 0.7267, 0.8944], ["C", "2i", 0.3765, 0.1665, 0.1362], ["C", "2i", 0.3565, 0.7326, 0.5063], ["C", "2i", 0.3984, 0.2506, 0.3732], ["C", "2i", 0.4789, 0.4373, 0.2315], ["C", "2i", 0.4694, 0.9603, 0.7233], ["N", "2i", 0.0676, 0.1232, 0.6182], ["N", "2i", 0.0877, 0.0649, 0.8126], ["N", "2i", 0.0896, 0.7816, 0.6485], ["N", "2i", 0.111, 0.6705, 0.1275], ["N", "2i", 0.1119, 0.3592, 0.9974], ["N", "2i", 0.1865, 0.4327, 0.582], ["N", "2i", 0.2663, 0.1093, 0.0611], ["N", "2i", 0.2969, 0.2395, 0.4137], ["N", "2i", 0.3524, 0.7259, 0.9966], ["N", "2i", 0.3228, 0.7253, 0.3939], ["N", "2i", 0.4262, 0.531, 0.2054], ["N", "2i", 0.4964, 0.9166, 0.2615], ["H", "2i", 0.049, 0.6026, 0.2948], ["H", "2i", 0.0745, 0.7172, 0.933], ["H", "2i", 0.1399, 0.0143, 0.2022], ["H", "2i", 0.1389, 0.0604, 0.9079], ["H", "2i", 0.1682, 0.9389, 0.4474], ["H", "2i", 0.1956, 0.3598, 0.0752], ["H", "2i", 0.2321, 0.4369, 0.8653], ["H", "2i", 0.2782, 0.1555, 0.7555]], "relaxed_in": "r²SCAN+rVV10", "starting_structure": "a measured one from the Crystallography Open Database"}, "ground_state": {"method": "r²SCAN+rVV10", "program": "dft", "energy_above_hull_meV_per_atom": 292, "magnetic_order": "antiferromagnetic"}, "notes_on_the_results": {"notes": ["The fit is too poor for any of the figures below to be given as a value. Such a misfit comes from couplings of more than two spins, from orbitals that are filled differently in different orders, or from longer couplings than could be fitted.", "They are fitted to E = −Σ J e·e over pairs of unit vectors, so a positive J favours parallel spins. There are 7 couplings, out to 7.2 Å, which take in those of longer bonds. Of the couplings, 2 are too small to tell from none, and taken as none. The fit misses the energies by 0.47 meV per spin, where those energies span 4.4 meV per spin. The spins are Mn1 5.0 and Mn2 5.0 μB, by the orders' net moments.", "The chief couplings in meV, each with the first atom's number of such neighbours and how their spins lie: Mn1–Mn1 −2.37 (1 at 4.80 Å, opposed); Mn1–Mn2 −1.67 (1 at 5.45 Å, opposed), −0.55 (1 at 6.11 Å, parallel), −0.54 (1 at 6.45 Å, opposed), −0.45 (1 at 6.72 Å, parallel).", "All of one atom's couplings add up to: Mn1 +3.58, Mn2 +1.21 meV. In such a sum each counts as positive where it favours this order. In the model, parallel spins lie 3.4 meV per spin above this order, with the structure held.", "Cooled in UppASD, the model ends in a spiral or canted state, 0.57 meV per spin below this order. That gain is 32.1% of the cooled state's energy. In that state the Mn1–Mn2 pairs at 6.11 Å that are parallel in this order have a mean cosine of −1.00, and the Mn1–Mn2 pairs at 6.72 Å that are parallel in this order have a mean cosine of +0.26. The gain is under twice what the fit misses its own energies by, so it doesn't show which state is really lower.", "In a classical Monte Carlo (UppASD) the cooled state orders at 1.9 K, against 15 K in mean field. That state isn't the collinear order that was calculated. In one direction its order has next to no stiffness, since its layers or chains are hardly coupled or since couplings cancel, and a lone layer or chain of such spins never quite orders. So the Monte Carlo's figure is only an estimate: the temperature at which the order spreads across the finite sample that was simulated, or across one of its layers. Whether and where the real crystal orders would depend on its anisotropy and on quantum fluctuations, which are left out. The Curie–Weiss temperature is −17 K for these classical spins.", "The remaining notes are on the crystal's structure and ground state.", "The crystal's relaxation moved far from the starting structure."]}, "run_times": {"this_property": ["r²SCAN+rVV10 single point, 25 runs (spin-polarised): from 22 s (74 atoms, 12 k-points) to 87 s (148 atoms, 8 k-points) on 16 vCPUs, summing to 21 min.", "UppASD, classical Heisenberg Monte Carlo temperature scan with the model's ground state (4 spins and 9 couplings per cell, supercells of some thousands of spins): 79 s on 16 vCPUs (AMD EPYC).", "Together these used 5.8 vCPU-hours."]}}